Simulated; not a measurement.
{"formula": "V5Ge3", "space_group": "I4/mcm", "property": "dilute substitutional solute", "of": {"solute": "Cr"}, "method": {"name": "r²SCAN supercell, relaxed in a fixed cell and corrected for its strain", "program": "dft", "known_error": "In pure non-magnetic metals, plain r²SCAN missed 22 measured heats of solution by 0.13 eV on average and up to 0.5, 32 changes of volume by 0.6 Å³ and up to 3.8, with transition metals' the worst, and 18 bindings with a vacancy by 0.07 eV and up to 0.2, and all three heats at saturation were 0.3 to 0.7 eV too high; no compound was checked; no magnet was checked in this functional."}, "notes": ["One atom of Cr took the place of one of V or Ge in an antiferromagnetic supercell of 48 atoms that repeats every 9.6 Å, and the atoms were relaxed in the fixed cell. Each of four unlike sites was calculated.", "An element's sites are numbered in the order in which the structure lists them.", "The remaining notes are on the crystal's structure and ground state.", "r²SCAN can give a metal moments that are too large, or that the real one lacks, and can choose the wrong order."], "caution": "The crystal's structure or ground state is in some doubt; see the notes after the results.", "values": {"heat_of_solution_from_its_element_eV": null, "heat_of_solution_at_saturation_eV": null, "change_of_volume_Å3_per_solute_atom": null}, "structure": {"cell": {"a": 9.584, "c": 4.824}, "sites": [["V", "4b", 0, 0.5, 0.25], ["V", "16k", 0.0763, 0.228, 0], ["Ge", "4a", 0, 0, 0.25], ["Ge", "8h", 0.165, 0.665, 0]], "relaxed_in": "r²SCAN", "starting_structure": "a calculated one from the Materials Project"}, "ground_state": {"method": "r²SCAN", "program": "dft", "energy_above_hull_meV_per_atom": 0, "magnetic_order": "antiferromagnetic"}, "notes_on_the_results": {"notes": ["With the Cr on V1, a check fails. It changes the moments of atoms over 5.4 Å away by up to 0.7 μB, so the supercell has left the crystal's magnetic state. So the numbers below are only as calculated, and none counts as a value.", "Its heat of solution on V1 is −0.09 eV, counted from antiferromagnetic bcc Cr (space group Im-3m), so dissolving it gives off heat. That is for the growth of the host that favours the solute most, with a chemical potential, counted from the element at 0 K, of −0.67 eV for V, in equilibrium with elemental Ge. The heat would be −0.01 eV on V2, 1.04 eV on Ge1 and 1.62 eV on Ge2, in the growth that favours each. So those differences needn't be site preferences. The Cr prefers the site of V1 to that of Ge1 by 1.74 eV where the host is grown poorest in V, and the site of V1 to that of Ge1 by 0.76 eV where it is poorest in Ge. At saturation the heat on V1 is −0.07 eV, with chemical potentials, counted from the elements at 0 K, of −0.02 eV for Cr and −0.67 eV for V, in equilibrium with elemental Ge and solid VCr₂Ge (structure by analogy). That heat depends on how stable solid VCr₂Ge really is, for which only a predicted structure was used. With little or no cost even then, it may dissolve far beyond the dilute limit, or form a compound that isn't listed. r²SCAN puts the magnetic metal Cr too low in energy beside many of its compounds, so a heat that is counted from it may be some tenths of an eV too high, above all where the solute loses its moment.", "With the Cr on V1, relaxing moves the nearest atoms: 2 V by under 0.01 Å; 4 Ge by 0.01 Å inwards. The Cr stays on the site, and as nearest neighbours has 2 V at 2.41 Å and 4 Ge at 2.53 Å. By the cell's stress and the host's bulk modulus, each atom of Cr would swell the crystal by 4.0 Å³, or 29% of a mean atom's volume. The Cr has a moment of 2.00 μB. A real solute's may fluctuate or be screened, which this calculation can't show, and its size and heat depend on it. The cell has a net moment of 0.80 μB, along the solute's.", "On V2 the Cr would change the volume by +0.9 Å³, has a moment of 2.60 μB, and has 6 Ge at 2.52 to 2.76 Å and 5 V at 2.63 to 2.97 Å. On Ge1 it would change the volume by −4.3 Å³, has next to no moment, and has 2 Ge at 2.37 Å and 8 V at 2.55 Å. On Ge2 it would change the volume by −2.0 Å³, has a moment of 1.93 μB, and has 10 V at 2.44 to 2.80 Å.", "No site between the atoms was calculated. Each cell was relaxed again after the Cr had been pushed 0.3 Å off its place, so that no symmetry could hold it. That gained no more than 0.02 eV. A lower form may still have been missed. Zero-point motion and the entropy of vibrations are left out.", "The remaining notes are on the crystal's structure and ground state.", "Learned potentials relaxed some other structures of this formula and put them higher, and DFT didn't calculate them, so one may still be lower."]}, "run_times": {"this_property": ["Choice of a supercell: 2 s on 16 vCPUs (AMD EPYC).", "r²SCAN single point (16 atoms, 648 k-points, spin-polarised): 28 s on 16 vCPUs (AMD EPYC).", "r²SCAN single point, 17 runs (spin-polarised): from 29 s (16 atoms, 648 k-points) to 12 min (48 atoms, 6×6×6 k-mesh) on 16 vCPUs (AMD EPYC), summing to 41 min.", "r²SCAN relaxation in a fixed cell, 13 runs (48 atoms, 3×3×3 k-mesh, spin-polarised): from 43 s (4 steps) to 4.7 min (9 steps) on 16 vCPUs (AMD EPYC), summing to 32 min.", "Together these used 19 vCPU-hours.", "Its runs, timed or not, include those on the perfect crystal, but not any shared ones behind its elements' energies and its competing phases."]}}